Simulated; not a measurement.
{"formula": "YMgScSe4", "space_group": "Imma", "property": "spin–orbit splittings at the band edges", "method": {"name": "r²SCAN with spin–orbit coupling", "program": "dft", "known_error": "In our tests on 11 semiconductors with no atom heavier than tellurium, r²SCAN's split-off energies were typically 5% under the measured ones (in Carrier and Wei, arXiv:cond-mat/0403409), while its gaps are usually too narrow, and its spin splittings have had only one test against measurement (Sakano et al., arXiv:1205.3005)."}, "notes": ["The bands, and so the gap, were made self-consistent with spin–orbit coupling, with no atom moved.", "The crystal has an inversion, which with time reversal keeps every level twofold, so no band's spins are split.", "The remaining notes are on the crystal's structure and ground state.", "The gap in r²SCAN+rVV10 is typically 20 to 30% too narrow, by our tests."], "values": {"r²SCAN_gap_without_the_coupling_eV": 1.61, "r²SCAN_gap_with_the_coupling_eV": 1.49, "valence_top_at": "Γ", "conduction_bottom_at": "Γ", "valence_split_off_energy_eV": 0.4, "valence_spin_splitting_meV": 0, "valence_spin_splitting_coefficient_α_eV_Å": 0, "conduction_spin_splitting_meV": 0, "conduction_spin_splitting_coefficient_α_eV_Å": 0}, "structure": {"cell": {"a": 7.972, "b": 8.092, "c": 11.37}, "sites": [["Y", "4a", 0, 0, 0], ["Mg", "4e", 0, 0.25, 0.6267], ["Sc", "4c", 0.25, 0.25, 0.25], ["Se", "8h", 0, 0.0191, 0.2497], ["Se", "8i", 0.2468, 0.25, 0.0117]], "relaxed_in": "r²SCAN+rVV10", "starting_structure": "a calculated one from the Alexandria database"}, "ground_state": {"method": "r²SCAN+rVV10", "program": "dft", "energy_above_hull_meV_per_atom": 13, "magnetic_order": "none"}, "notes_on_the_results": {"notes": ["Without the coupling, the valence edge at Γ has three levels within 43 meV. With it, the second pair of levels there lies 28 meV lower than the first, and the third 416 meV lower. That fits one threefold level which the crystal field has split, with a split-off energy of 401 meV, though the levels' orbitals weren't examined.", "Without the coupling, the conduction edge isn't a threefold level that lies clear of the other bands, so it gets no split-off energy."]}, "run_times": {"this_property": ["r²SCAN single point, 2 runs (14 atoms): 9 s (3×3×3 k-mesh) and 19 s (5×5×5 k-mesh) on 4 vCPUs (AMD EPYC).", "r²SCAN single point with band energies (14 atoms, 3×3×3 k-mesh, bands at 53 k-points): 7 s on 16 vCPUs (AMD EPYC).", "r²SCAN single point with band energies (14 atoms, 3×3×3 k-mesh, bands at 4 k-points): 10 s on 4 vCPUs (AMD EPYC).", "r²SCAN+SOC single point with band energies (14 atoms, 3×3×3 k-mesh, with a search for the band edges over many further k-points): 16 s on 16 vCPUs (AMD EPYC).", "Together these used 8.7 vCPU-minutes."]}}